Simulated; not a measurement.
{"formula": "BaGd2NiO5", "space_group": "Immm", "property": "refractive index and optical absorption", "method": {"name": "r²SCAN+U by independent particles, moved to HSE06's gap, without excitons, local fields, phonons or spin–orbit coupling", "program": "dft", "known_error": "We have no test on magnets, and in our tests on 54 other crystals with direct gaps over 1.2 eV, it missed the refractive index measured below the gap by 3% on average."}, "notes": ["In a magnet one shift for all transitions is crude, and those within an ion's own shell, which colour many such crystals, are missing. r²SCAN+U misplaces the f levels of Gd, so the transitions from or to them are unreliable.", "The onsets share the error of HSE06's gap. In our tests on 44 magnetic insulators of 3d metals, HSE06 missed the measured gap, mostly an edge of absorption, by 0.7 eV on average, and was usually too wide.", "The remaining notes are on the crystal's structure and ground state.", "In our tests on oxides, the gap in r²SCAN with a U missed measured ones by 0.5 eV on average, and was about as often too wide as too narrow.", "r²SCAN+U can choose the wrong magnetic order, or give one to a crystal that really has none."], "caution": "Some of these results are doubtful; see the notes after them.", "values": {"refractive_index_at_long_wavelengths": 2.06, "electronic_permittivity": 4.26, "refractive_index_at_589_nm": 2.11, "refractive_index_at_589_nm_by_polarisation": {"along a": 2.1, "along b": 2.09, "along c": 2.13}, "birefringence_at_long_wavelengths": 0.039, "birefringence_at_589_nm": 0.044, "abbe_number": 33, "onset_of_direct_absorption_at_1_per_μm_eV": 4.46, "onset_above_band_gap_eV": 0.87, "onset_of_direct_absorption_at_10_per_μm_eV": 4.99, "direct_absorption_at_589_nm_per_μm": 0, "efficiency_of_an_ideal_solar_cell_0.5_μm_thick_by_direct_absorption_percent": 0.0}, "structure": {"cell": {"a": 3.799, "b": 5.823, "c": 11.474}, "sites": [["Ba", "2a", 0, 0, 0], ["Gd", "4j", 0.5, 0, 0.2969], ["Ni", "2c", 0.5, 0.5, 0], ["O", "2d", 0.5, 0, 0.5], ["O", "8l", 0, 0.2408, 0.3527]], "relaxed_in": "r²SCAN+U (U = 2.4 eV on Ni)", "starting_structure": "a measured one from the Crystallography Open Database"}, "ground_state": {"method": "r²SCAN+U", "program": "dft", "energy_above_hull_meV_per_atom": 0, "magnetic_order": "antiferromagnetic"}, "notes_on_the_results": {"notes": ["Every transition is moved up by 0.94 eV, which makes the least direct gap 3.79 eV, as in HSE06. The band gap in HSE06 is 3.59 eV, and without phonons nothing is absorbed between the two.", "The transition across r²SCAN+U's least direct gap is forbidden or nearly so: its Kane energy 2|p|²/m is under 0.01 eV. The first transition at that point whose mean Kane energy is 1 eV or more lies 2.91 eV higher.", "Direct absorption that is under 1 per μm, but can still matter in a thick piece, begins at the least direct gap of 3.79 eV.", "Some polarisation reaches 1 per μm at 4.26 eV, and at 4.51 eV all of them do, a spread of 0.25 eV. By axis, it is first reached at 4.26 eV along a, 4.48 eV along b and 4.50 eV along c.", "Up to 11 eV, the mean ε₂, smoothed, has a peak of 6.0 at 9.4 eV.", "The order of its spins splits polarisations that the given structure makes alike, so the spread of the onsets is unsure, and the birefringence may owe something to that order."]}, "run_times": {"this_property": ["HSE06 single point with band energies (18 atoms, 30 k-points, bands at 5 k-points, spin-polarised): 50 s on 16 vCPUs (AMD EPYC).", "r²SCAN+U single point with independent-particle optics, 2 runs (18 atoms, 200 k-points, spin-polarised): 25 s (1 k-point for the optics, 97 empty bands) and 18 min (123 empty bands) on 16 vCPUs (AMD EPYC).", "Together these used 5.0 vCPU-hours."]}}